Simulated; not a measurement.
{"series": "interstitial C in a stack of Si₀.₇₅Ge₀.₂₅ on Si(001), by its depth at interface 1, the (001) interface of Si₀.₇₅Ge₀.₂₅ under Si", "what_changes": "its depth, and with it the local bonds and strain, and the potential of any built-in field, which in a glass is an accident of this small cell", "about": "These values are gathered from the members' own records, and the series may have further members that aren't given here. A pair of members is compared in the methods that have both. The methods disagree on it if two put it in opposite orders, each by more than any stated margin, and it's otherwise too close to tell if one is within that margin. Signs are counted likewise. A percentage is null where the mean size is within the margin. Agreement between methods doesn't show that they're right.", "quantities": [{"quantity": "the formation energy of charge 0, in eV, with atoms exchanged with their elements", "methods_and_checks": ["Plane-wave PAW DFT, with waves that fade out about a cutoff of 510 eV and end at 561, the one k-point (¼, ¼, ¼) and 0.01 eV of Gaussian smearing. The meta-GGA r²SCAN and the screened hybrid HSE06 each relaxed all the atoms, at a fixed lattice. Each cell is a periodic stack of 200 to 350 atoms or so, and a charge's images are corrected for in a model of layered dielectrics. Each charge has the lowest form that a search found near that site with the charge kept at the defect. Where a level lies outside the stack's gap, one of its charges is only metastable, and may lie several eV over a form that gives its carrier to the bands. A layer's band edges are calculated apart, in the same functional on a k-mesh, and lined up by the potential at its inner atoms. They are the bulk material's, and lack a thin layer's confinement, though a monolayer's are those of the lone sheet. A crystal's have r²SCAN's shift from spin–orbit coupling, which nothing else has, and a glass's lie in the tails of its bands. Against 10 measured levels of dangling bonds at Si and SiC under SiO₂, HSE06 was 0.58 eV off on average (28% of the gap). That failed our check, as it did no better between like cases than predicting no change. On Si its +1/0 levels were on average 0.31 eV too low (28%), and its 0/−1 levels 0.13 eV too high (12%). On SiC those of a C adatom over a second-layer C, which may not be the measured centre, were 2.01 eV too high (62%). Against 46 measured levels of main-group defects in bulk crystals, placed in the middle of such stacks' channels, HSE06 gave a value for 43, and was 0.13 eV off on average (7% of the gap). That missed our marks, but beat predicting no change between like cases. Against 24 measured levels of transition metals placed likewise, HSE06 was 0.18 eV off on average (13% of the gap). That passed our check. Against 7 measured valence offsets of heterojunctions, HSE06 was 0.12 eV off on average (23% of their size). That missed our marks, but beat predicting no change between like cases. HSE06's isotropic hyperfine couplings were a median of 22% from 9 measured ones. That missed our marks, but beat predicting no change between like cases."], "members": [{"member": "7.3 Å into the Si₀.₇₅Ge₀.₂₅ from interface 1, the (001) interface of Si₀.₇₅Ge₀.₂₅ under Si (started beside Si66)", "HSE06": 3.37, "HISS": 3.5, "r²SCAN": 3.22}, {"member": "3.2 Å into the Si₀.₇₅Ge₀.₂₅ from interface 1, the (001) interface of Si₀.₇₅Ge₀.₂₅ under Si (started beside Si117)", "note": "In HSE06's charge −2 the defect's rebonding has left Ge105 short of a bond, about 5 Å away and 2.2 Å into the Si₀.₇₅Ge₀.₂₅ from interface 1, the (001) interface of Si₀.₇₅Ge₀.₂₅ under Si. A carrier on such an atom counts as staying at the defect, but the place given and the model of the images don't follow it there. ", "HSE06": 3.54, "HISS": 3.67, "r²SCAN": 3.38}, {"member": "0.4 Å into the Si from interface 1, the (001) interface of Si₀.₇₅Ge₀.₂₅ under Si (started beside Si125)", "note": "In HSE06's charge −2 the defect's rebonding has left Ge105 short of a bond, about 5 Å away and 1.9 Å into the Si₀.₇₅Ge₀.₂₅ from interface 1, the (001) interface of Si₀.₇₅Ge₀.₂₅ under Si. A carrier on such an atom counts as staying at the defect, but the place given and the model of the images don't follow it there. ", "HSE06": 3.65, "HISS": 3.79, "r²SCAN": 3.48}, {"member": "6.4 Å into the Si from interface 1, the (001) interface of Si₀.₇₅Ge₀.₂₅ under Si (started beside Si180)", "HSE06": 3.79, "HISS": 3.92, "r²SCAN": 3.61}], "agreement": {"margin": 0.05, "all methods": {"on_each_member's_sign": {"agree": 4, "disagree": 0}, "on_each_pair's_order": {"agree": 6, "disagree": 0}}, "HISS against HSE06": {"on_each_member's_sign": {"agree": 4, "disagree": 0}, "on_each_pair's_order": {"agree": 6, "disagree": 0}, "mean_difference": 0.132, "mean_absolute_difference_as_percent_of_the_mean_size": 3.7, "mean_absolute_difference_in_changes_between_members_as_percent_of_their_mean_size": 2.2}, "r²SCAN against HSE06": {"on_each_member's_sign": {"agree": 4, "disagree": 0}, "on_each_pair's_order": {"agree": 6, "disagree": 0}, "mean_difference": -0.165, "mean_absolute_difference_as_percent_of_the_mean_size": 4.6, "mean_absolute_difference_in_changes_between_members_as_percent_of_their_mean_size": 7.3}}}, {"quantity": "the level 0/−1, in eV over the valence edge of Si₀.₇₅Ge₀.₂₅", "methods_and_checks": ["Plane-wave PAW DFT, with waves that fade out about a cutoff of 510 eV and end at 561, the one k-point (¼, ¼, ¼) and 0.01 eV of Gaussian smearing. The meta-GGA r²SCAN and the screened hybrid HSE06 each relaxed all the atoms, at a fixed lattice. Each cell is a periodic stack of 200 to 350 atoms or so, and a charge's images are corrected for in a model of layered dielectrics. Each charge has the lowest form that a search found near that site with the charge kept at the defect. Where a level lies outside the stack's gap, one of its charges is only metastable, and may lie several eV over a form that gives its carrier to the bands. A layer's band edges are calculated apart, in the same functional on a k-mesh, and lined up by the potential at its inner atoms. They are the bulk material's, and lack a thin layer's confinement, though a monolayer's are those of the lone sheet. A crystal's have r²SCAN's shift from spin–orbit coupling, which nothing else has, and a glass's lie in the tails of its bands. Against 10 measured levels of dangling bonds at Si and SiC under SiO₂, HSE06 was 0.58 eV off on average (28% of the gap). That failed our check, as it did no better between like cases than predicting no change. On Si its +1/0 levels were on average 0.31 eV too low (28%), and its 0/−1 levels 0.13 eV too high (12%). On SiC those of a C adatom over a second-layer C, which may not be the measured centre, were 2.01 eV too high (62%). Against 46 measured levels of main-group defects in bulk crystals, placed in the middle of such stacks' channels, HSE06 gave a value for 43, and was 0.13 eV off on average (7% of the gap). That missed our marks, but beat predicting no change between like cases. Against 24 measured levels of transition metals placed likewise, HSE06 was 0.18 eV off on average (13% of the gap). That passed our check. Against 7 measured valence offsets of heterojunctions, HSE06 was 0.12 eV off on average (23% of their size). That missed our marks, but beat predicting no change between like cases. HSE06's isotropic hyperfine couplings were a median of 22% from 9 measured ones. That missed our marks, but beat predicting no change between like cases."], "members": [{"member": "in charge 0, 7.3 Å into the Si₀.₇₅Ge₀.₂₅ from interface 1, the (001) interface of Si₀.₇₅Ge₀.₂₅ under Si; in charge −1, 7.3 Å into the Si₀.₇₅Ge₀.₂₅ from interface 1, the (001) interface of Si₀.₇₅Ge₀.₂₅ under Si (started beside Si66)", "HSE06": 0.72, "HISS": 0.95, "TASK": 0.59, "r²SCAN": 0.42}, {"member": "in charge 0, 3.2 Å into the Si₀.₇₅Ge₀.₂₅ from interface 1, the (001) interface of Si₀.₇₅Ge₀.₂₅ under Si; in charge −1, 1.0 Å into the Si₀.₇₅Ge₀.₂₅ from interface 1, the (001) interface of Si₀.₇₅Ge₀.₂₅ under Si (started beside Si117)", "note": "In HSE06's charge −2 the defect's rebonding has left Ge105 short of a bond, about 5 Å away and 2.2 Å into the Si₀.₇₅Ge₀.₂₅ from interface 1, the (001) interface of Si₀.₇₅Ge₀.₂₅ under Si. A carrier on such an atom counts as staying at the defect, but the place given and the model of the images don't follow it there. ", "HSE06": 0.69, "HISS": 0.92, "TASK": 0.58, "r²SCAN": 0.41}, {"member": "in charge 0, 0.4 Å into the Si from interface 1, the (001) interface of Si₀.₇₅Ge₀.₂₅ under Si; in charge −1, 0.4 Å into the Si from interface 1, the (001) interface of Si₀.₇₅Ge₀.₂₅ under Si (started beside Si125)", "note": "In HSE06's charge −2 the defect's rebonding has left Ge105 short of a bond, about 5 Å away and 1.9 Å into the Si₀.₇₅Ge₀.₂₅ from interface 1, the (001) interface of Si₀.₇₅Ge₀.₂₅ under Si. A carrier on such an atom counts as staying at the defect, but the place given and the model of the images don't follow it there. ", "HSE06": 0.72, "HISS": 0.96, "TASK": 0.59, "r²SCAN": 0.43}, {"member": "in charge 0, 6.4 Å into the Si from interface 1, the (001) interface of Si₀.₇₅Ge₀.₂₅ under Si; in charge −1, 6.4 Å into the Si from interface 1, the (001) interface of Si₀.₇₅Ge₀.₂₅ under Si (started beside Si180)", "HSE06": 0.71, "HISS": 0.94, "TASK": 0.58, "r²SCAN": 0.41}], "agreement": {"margin": 0.05, "HISS against HSE06": {"on_each_member's_sign": {"agree": 4, "disagree": 0}, "on_each_pair's_order": {"agree": 0, "disagree": 0, "too_close_to_tell": 6}, "mean_difference": 0.233, "mean_absolute_difference_as_percent_of_the_mean_size": 32.7, "mean_absolute_difference_in_changes_between_members_as_percent_of_their_mean_size": null}, "TASK against HSE06": {"on_each_member's_sign": {"agree": 4, "disagree": 0}, "on_each_pair's_order": {"agree": 0, "disagree": 0, "too_close_to_tell": 6}, "mean_difference": -0.125, "mean_absolute_difference_as_percent_of_the_mean_size": 17.6, "mean_absolute_difference_in_changes_between_members_as_percent_of_their_mean_size": null}, "r²SCAN against HSE06": {"on_each_member's_sign": {"agree": 4, "disagree": 0}, "on_each_pair's_order": {"agree": 0, "disagree": 0, "too_close_to_tell": 6}, "mean_difference": -0.292, "mean_absolute_difference_as_percent_of_the_mean_size": 41.2, "mean_absolute_difference_in_changes_between_members_as_percent_of_their_mean_size": null}}}, {"quantity": "the level +1/0, in eV over the valence edge of Si₀.₇₅Ge₀.₂₅", "methods_and_checks": ["Plane-wave PAW DFT, with waves that fade out about a cutoff of 510 eV and end at 561, the one k-point (¼, ¼, ¼) and 0.01 eV of Gaussian smearing. The meta-GGA r²SCAN and the screened hybrid HSE06 each relaxed all the atoms, at a fixed lattice. Each cell is a periodic stack of 200 to 350 atoms or so, and a charge's images are corrected for in a model of layered dielectrics. Each charge has the lowest form that a search found near that site with the charge kept at the defect. Where a level lies outside the stack's gap, one of its charges is only metastable, and may lie several eV over a form that gives its carrier to the bands. A layer's band edges are calculated apart, in the same functional on a k-mesh, and lined up by the potential at its inner atoms. They are the bulk material's, and lack a thin layer's confinement, though a monolayer's are those of the lone sheet. A crystal's have r²SCAN's shift from spin–orbit coupling, which nothing else has, and a glass's lie in the tails of its bands. Against 10 measured levels of dangling bonds at Si and SiC under SiO₂, HSE06 was 0.58 eV off on average (28% of the gap). That failed our check, as it did no better between like cases than predicting no change. On Si its +1/0 levels were on average 0.31 eV too low (28%), and its 0/−1 levels 0.13 eV too high (12%). On SiC those of a C adatom over a second-layer C, which may not be the measured centre, were 2.01 eV too high (62%). Against 46 measured levels of main-group defects in bulk crystals, placed in the middle of such stacks' channels, HSE06 gave a value for 43, and was 0.13 eV off on average (7% of the gap). That missed our marks, but beat predicting no change between like cases. Against 24 measured levels of transition metals placed likewise, HSE06 was 0.18 eV off on average (13% of the gap). That passed our check. Against 7 measured valence offsets of heterojunctions, HSE06 was 0.12 eV off on average (23% of their size). That missed our marks, but beat predicting no change between like cases. HSE06's isotropic hyperfine couplings were a median of 22% from 9 measured ones. That missed our marks, but beat predicting no change between like cases."], "members": [{"member": "in charge +1, 7.3 Å into the Si₀.₇₅Ge₀.₂₅ from interface 1, the (001) interface of Si₀.₇₅Ge₀.₂₅ under Si; in charge 0, 7.3 Å into the Si₀.₇₅Ge₀.₂₅ from interface 1, the (001) interface of Si₀.₇₅Ge₀.₂₅ under Si (started beside Si66)", "HSE06": 0.01, "HISS": 0.17, "TASK": -0.2, "r²SCAN": -0.15}, {"member": "in charge +1, 3.1 Å into the Si₀.₇₅Ge₀.₂₅ from interface 1, the (001) interface of Si₀.₇₅Ge₀.₂₅ under Si; in charge 0, 3.2 Å into the Si₀.₇₅Ge₀.₂₅ from interface 1, the (001) interface of Si₀.₇₅Ge₀.₂₅ under Si (started beside Si117)", "note": "In HSE06's charge −2 the defect's rebonding has left Ge105 short of a bond, about 5 Å away and 2.2 Å into the Si₀.₇₅Ge₀.₂₅ from interface 1, the (001) interface of Si₀.₇₅Ge₀.₂₅ under Si. A carrier on such an atom counts as staying at the defect, but the place given and the model of the images don't follow it there. ", "HSE06": 0.02, "HISS": 0.18, "TASK": -0.19, "r²SCAN": -0.14}, {"member": "in charge +1, 0.3 Å into the Si from interface 1, the (001) interface of Si₀.₇₅Ge₀.₂₅ under Si; in charge 0, 0.4 Å into the Si from interface 1, the (001) interface of Si₀.₇₅Ge₀.₂₅ under Si (started beside Si125)", "note": "In HSE06's charge −2 the defect's rebonding has left Ge105 short of a bond, about 5 Å away and 1.9 Å into the Si₀.₇₅Ge₀.₂₅ from interface 1, the (001) interface of Si₀.₇₅Ge₀.₂₅ under Si. A carrier on such an atom counts as staying at the defect, but the place given and the model of the images don't follow it there. ", "HSE06": 0.03, "HISS": 0.2, "TASK": -0.19, "r²SCAN": -0.14}, {"member": "in charge +1, 6.4 Å into the Si from interface 1, the (001) interface of Si₀.₇₅Ge₀.₂₅ under Si; in charge 0, 6.4 Å into the Si from interface 1, the (001) interface of Si₀.₇₅Ge₀.₂₅ under Si (started beside Si180)", "HSE06": 0.04, "HISS": 0.21, "TASK": -0.18, "r²SCAN": -0.13}], "agreement": {"margin": 0.05, "HISS against HSE06": {"on_each_member's_sign": {"agree": 0, "disagree": 0, "too_close_to_tell": 4}, "on_each_pair's_order": {"agree": 0, "disagree": 0, "too_close_to_tell": 6}, "mean_difference": 0.165, "mean_absolute_difference_as_percent_of_the_mean_size": null, "mean_absolute_difference_in_changes_between_members_as_percent_of_their_mean_size": null}, "TASK against HSE06": {"on_each_member's_sign": {"agree": 0, "disagree": 0, "too_close_to_tell": 4}, "on_each_pair's_order": {"agree": 0, "disagree": 0, "too_close_to_tell": 6}, "mean_difference": -0.215, "mean_absolute_difference_as_percent_of_the_mean_size": null, "mean_absolute_difference_in_changes_between_members_as_percent_of_their_mean_size": null}, "r²SCAN against HSE06": {"on_each_member's_sign": {"agree": 0, "disagree": 0, "too_close_to_tell": 4}, "on_each_pair's_order": {"agree": 0, "disagree": 0, "too_close_to_tell": 6}, "mean_difference": -0.165, "mean_absolute_difference_as_percent_of_the_mean_size": null, "mean_absolute_difference_in_changes_between_members_as_percent_of_their_mean_size": null}}}, {"quantity": "the formation energy of charge −1, in eV, with atoms exchanged with their elements and the Fermi level at the valence edge of Si₀.₇₅Ge₀.₂₅", "methods_and_checks": ["Plane-wave PAW DFT, with waves that fade out about a cutoff of 510 eV and end at 561, the one k-point (¼, ¼, ¼) and 0.01 eV of Gaussian smearing. The meta-GGA r²SCAN and the screened hybrid HSE06 each relaxed all the atoms, at a fixed lattice. Each cell is a periodic stack of 200 to 350 atoms or so, and a charge's images are corrected for in a model of layered dielectrics. Each charge has the lowest form that a search found near that site with the charge kept at the defect. Where a level lies outside the stack's gap, one of its charges is only metastable, and may lie several eV over a form that gives its carrier to the bands. A layer's band edges are calculated apart, in the same functional on a k-mesh, and lined up by the potential at its inner atoms. They are the bulk material's, and lack a thin layer's confinement, though a monolayer's are those of the lone sheet. A crystal's have r²SCAN's shift from spin–orbit coupling, which nothing else has, and a glass's lie in the tails of its bands. Against 10 measured levels of dangling bonds at Si and SiC under SiO₂, HSE06 was 0.58 eV off on average (28% of the gap). That failed our check, as it did no better between like cases than predicting no change. On Si its +1/0 levels were on average 0.31 eV too low (28%), and its 0/−1 levels 0.13 eV too high (12%). On SiC those of a C adatom over a second-layer C, which may not be the measured centre, were 2.01 eV too high (62%). Against 46 measured levels of main-group defects in bulk crystals, placed in the middle of such stacks' channels, HSE06 gave a value for 43, and was 0.13 eV off on average (7% of the gap). That missed our marks, but beat predicting no change between like cases. Against 24 measured levels of transition metals placed likewise, HSE06 was 0.18 eV off on average (13% of the gap). That passed our check. Against 7 measured valence offsets of heterojunctions, HSE06 was 0.12 eV off on average (23% of their size). That missed our marks, but beat predicting no change between like cases. HSE06's isotropic hyperfine couplings were a median of 22% from 9 measured ones. That missed our marks, but beat predicting no change between like cases."], "members": [{"member": "7.3 Å into the Si₀.₇₅Ge₀.₂₅ from interface 1, the (001) interface of Si₀.₇₅Ge₀.₂₅ under Si (started beside Si66)", "HSE06": 4.08, "HISS": 4.45, "r²SCAN": 3.65}, {"member": "1.0 Å into the Si₀.₇₅Ge₀.₂₅ from interface 1, the (001) interface of Si₀.₇₅Ge₀.₂₅ under Si (started beside Si117)", "note": "In HSE06's charge −2 the defect's rebonding has left Ge105 short of a bond, about 5 Å away and 2.2 Å into the Si₀.₇₅Ge₀.₂₅ from interface 1, the (001) interface of Si₀.₇₅Ge₀.₂₅ under Si. A carrier on such an atom counts as staying at the defect, but the place given and the model of the images don't follow it there. ", "HSE06": 4.23, "HISS": 4.6, "r²SCAN": 3.78}, {"member": "0.4 Å into the Si from interface 1, the (001) interface of Si₀.₇₅Ge₀.₂₅ under Si (started beside Si125)", "note": "In HSE06's charge −2 the defect's rebonding has left Ge105 short of a bond, about 5 Å away and 1.9 Å into the Si₀.₇₅Ge₀.₂₅ from interface 1, the (001) interface of Si₀.₇₅Ge₀.₂₅ under Si. A carrier on such an atom counts as staying at the defect, but the place given and the model of the images don't follow it there. ", "HSE06": 4.37, "HISS": 4.74, "r²SCAN": 3.91}, {"member": "6.4 Å into the Si from interface 1, the (001) interface of Si₀.₇₅Ge₀.₂₅ under Si (started beside Si180)", "HSE06": 4.5, "HISS": 4.86, "r²SCAN": 4.02}], "agreement": {"margin": 0.05, "all methods": {"on_each_member's_sign": {"agree": 4, "disagree": 0}, "on_each_pair's_order": {"agree": 6, "disagree": 0}}, "HISS against HSE06": {"on_each_member's_sign": {"agree": 4, "disagree": 0}, "on_each_pair's_order": {"agree": 6, "disagree": 0}, "mean_difference": 0.367, "mean_absolute_difference_as_percent_of_the_mean_size": 8.6, "mean_absolute_difference_in_changes_between_members_as_percent_of_their_mean_size": 2.1}, "r²SCAN against HSE06": {"on_each_member's_sign": {"agree": 4, "disagree": 0}, "on_each_pair's_order": {"agree": 6, "disagree": 0}, "mean_difference": -0.455, "mean_absolute_difference_as_percent_of_the_mean_size": 10.6, "mean_absolute_difference_in_changes_between_members_as_percent_of_their_mean_size": 11.4}}}, {"quantity": "the formation energy of charge +1, in eV, with atoms exchanged with their elements and the Fermi level at the valence edge of Si₀.₇₅Ge₀.₂₅", "methods_and_checks": ["Plane-wave PAW DFT, with waves that fade out about a cutoff of 510 eV and end at 561, the one k-point (¼, ¼, ¼) and 0.01 eV of Gaussian smearing. The meta-GGA r²SCAN and the screened hybrid HSE06 each relaxed all the atoms, at a fixed lattice. Each cell is a periodic stack of 200 to 350 atoms or so, and a charge's images are corrected for in a model of layered dielectrics. Each charge has the lowest form that a search found near that site with the charge kept at the defect. Where a level lies outside the stack's gap, one of its charges is only metastable, and may lie several eV over a form that gives its carrier to the bands. A layer's band edges are calculated apart, in the same functional on a k-mesh, and lined up by the potential at its inner atoms. They are the bulk material's, and lack a thin layer's confinement, though a monolayer's are those of the lone sheet. A crystal's have r²SCAN's shift from spin–orbit coupling, which nothing else has, and a glass's lie in the tails of its bands. Against 10 measured levels of dangling bonds at Si and SiC under SiO₂, HSE06 was 0.58 eV off on average (28% of the gap). That failed our check, as it did no better between like cases than predicting no change. On Si its +1/0 levels were on average 0.31 eV too low (28%), and its 0/−1 levels 0.13 eV too high (12%). On SiC those of a C adatom over a second-layer C, which may not be the measured centre, were 2.01 eV too high (62%). Against 46 measured levels of main-group defects in bulk crystals, placed in the middle of such stacks' channels, HSE06 gave a value for 43, and was 0.13 eV off on average (7% of the gap). That missed our marks, but beat predicting no change between like cases. Against 24 measured levels of transition metals placed likewise, HSE06 was 0.18 eV off on average (13% of the gap). That passed our check. Against 7 measured valence offsets of heterojunctions, HSE06 was 0.12 eV off on average (23% of their size). That missed our marks, but beat predicting no change between like cases. HSE06's isotropic hyperfine couplings were a median of 22% from 9 measured ones. That missed our marks, but beat predicting no change between like cases."], "members": [{"member": "7.3 Å into the Si₀.₇₅Ge₀.₂₅ from interface 1, the (001) interface of Si₀.₇₅Ge₀.₂₅ under Si (started beside Si66)", "HSE06": 3.36, "HISS": 3.33, "r²SCAN": 3.37}, {"member": "3.1 Å into the Si₀.₇₅Ge₀.₂₅ from interface 1, the (001) interface of Si₀.₇₅Ge₀.₂₅ under Si (started beside Si117)", "note": "In HSE06's charge −2 the defect's rebonding has left Ge105 short of a bond, about 5 Å away and 2.2 Å into the Si₀.₇₅Ge₀.₂₅ from interface 1, the (001) interface of Si₀.₇₅Ge₀.₂₅ under Si. A carrier on such an atom counts as staying at the defect, but the place given and the model of the images don't follow it there. ", "HSE06": 3.52, "HISS": 3.49, "r²SCAN": 3.52}, {"member": "0.3 Å into the Si from interface 1, the (001) interface of Si₀.₇₅Ge₀.₂₅ under Si (started beside Si125)", "note": "In HSE06's charge −2 the defect's rebonding has left Ge105 short of a bond, about 5 Å away and 1.9 Å into the Si₀.₇₅Ge₀.₂₅ from interface 1, the (001) interface of Si₀.₇₅Ge₀.₂₅ under Si. A carrier on such an atom counts as staying at the defect, but the place given and the model of the images don't follow it there. ", "HSE06": 3.62, "HISS": 3.58, "r²SCAN": 3.62}, {"member": "6.4 Å into the Si from interface 1, the (001) interface of Si₀.₇₅Ge₀.₂₅ under Si (started beside Si180)", "HSE06": 3.75, "HISS": 3.71, "r²SCAN": 3.74}], "agreement": {"margin": 0.05, "all methods": {"on_each_member's_sign": {"agree": 4, "disagree": 0}, "on_each_pair's_order": {"agree": 6, "disagree": 0}}, "HISS against HSE06": {"on_each_member's_sign": {"agree": 4, "disagree": 0}, "on_each_pair's_order": {"agree": 6, "disagree": 0}, "mean_difference": -0.035, "mean_absolute_difference_as_percent_of_the_mean_size": 1.0, "mean_absolute_difference_in_changes_between_members_as_percent_of_their_mean_size": 3.1}, "r²SCAN against HSE06": {"on_each_member's_sign": {"agree": 4, "disagree": 0}, "on_each_pair's_order": {"agree": 6, "disagree": 0}, "mean_difference": 0.0, "mean_absolute_difference_as_percent_of_the_mean_size": 0.1, "mean_absolute_difference_in_changes_between_members_as_percent_of_their_mean_size": 4.7}}}, {"quantity": "the formation energy of charge −2, in eV, with atoms exchanged with their elements and the Fermi level at the valence edge of Si₀.₇₅Ge₀.₂₅", "methods_and_checks": ["Plane-wave PAW DFT, with waves that fade out about a cutoff of 510 eV and end at 561, the one k-point (¼, ¼, ¼) and 0.01 eV of Gaussian smearing. The meta-GGA r²SCAN and the screened hybrid HSE06 each relaxed all the atoms, at a fixed lattice. Each cell is a periodic stack of 200 to 350 atoms or so, and a charge's images are corrected for in a model of layered dielectrics. Each charge has the lowest form that a search found near that site with the charge kept at the defect. Where a level lies outside the stack's gap, one of its charges is only metastable, and may lie several eV over a form that gives its carrier to the bands. A layer's band edges are calculated apart, in the same functional on a k-mesh, and lined up by the potential at its inner atoms. They are the bulk material's, and lack a thin layer's confinement, though a monolayer's are those of the lone sheet. A crystal's have r²SCAN's shift from spin–orbit coupling, which nothing else has, and a glass's lie in the tails of its bands. Against 10 measured levels of dangling bonds at Si and SiC under SiO₂, HSE06 was 0.58 eV off on average (28% of the gap). That failed our check, as it did no better between like cases than predicting no change. On Si its +1/0 levels were on average 0.31 eV too low (28%), and its 0/−1 levels 0.13 eV too high (12%). On SiC those of a C adatom over a second-layer C, which may not be the measured centre, were 2.01 eV too high (62%). Against 46 measured levels of main-group defects in bulk crystals, placed in the middle of such stacks' channels, HSE06 gave a value for 43, and was 0.13 eV off on average (7% of the gap). That missed our marks, but beat predicting no change between like cases. Against 24 measured levels of transition metals placed likewise, HSE06 was 0.18 eV off on average (13% of the gap). That passed our check. Against 7 measured valence offsets of heterojunctions, HSE06 was 0.12 eV off on average (23% of their size). That missed our marks, but beat predicting no change between like cases. HSE06's isotropic hyperfine couplings were a median of 22% from 9 measured ones. That missed our marks, but beat predicting no change between like cases."], "members": [{"member": "2.4 Å into the Si₀.₇₅Ge₀.₂₅ from interface 1, the (001) interface of Si₀.₇₅Ge₀.₂₅ under Si (started beside Si117)", "note": "In HSE06's charge −2 the defect's rebonding has left Ge105 short of a bond, about 5 Å away and 2.2 Å into the Si₀.₇₅Ge₀.₂₅ from interface 1, the (001) interface of Si₀.₇₅Ge₀.₂₅ under Si. A carrier on such an atom counts as staying at the defect, but the place given and the model of the images don't follow it there. ", "HSE06": 5.31, "HISS": 6.05, "r²SCAN": 4.57}, {"member": "2.0 Å into the Si from interface 1, the (001) interface of Si₀.₇₅Ge₀.₂₅ under Si (started beside Si125)", "note": "In HSE06's charge −2 the defect's rebonding has left Ge105 short of a bond, about 5 Å away and 1.9 Å into the Si₀.₇₅Ge₀.₂₅ from interface 1, the (001) interface of Si₀.₇₅Ge₀.₂₅ under Si. A carrier on such an atom counts as staying at the defect, but the place given and the model of the images don't follow it there. ", "HSE06": 5.48, "HISS": 6.23, "r²SCAN": 4.77}], "agreement": {"margin": 0.05, "all methods": {"on_each_member's_sign": {"agree": 2, "disagree": 0}, "on_each_pair's_order": {"agree": 1, "disagree": 0}}, "HISS against HSE06": {"on_each_member's_sign": {"agree": 2, "disagree": 0}, "on_each_pair's_order": {"agree": 1, "disagree": 0}, "mean_difference": 0.745, "mean_absolute_difference_as_percent_of_the_mean_size": 13.8, "mean_absolute_difference_in_changes_between_members_as_percent_of_their_mean_size": 5.9}, "r²SCAN against HSE06": {"on_each_member's_sign": {"agree": 2, "disagree": 0}, "on_each_pair's_order": {"agree": 1, "disagree": 0}, "mean_difference": -0.725, "mean_absolute_difference_as_percent_of_the_mean_size": 13.4, "mean_absolute_difference_in_changes_between_members_as_percent_of_their_mean_size": 17.6}}}, {"quantity": "the level −1/−2, in eV over the valence edge of Si₀.₇₅Ge₀.₂₅", "methods_and_checks": ["Plane-wave PAW DFT, with waves that fade out about a cutoff of 510 eV and end at 561, the one k-point (¼, ¼, ¼) and 0.01 eV of Gaussian smearing. The meta-GGA r²SCAN and the screened hybrid HSE06 each relaxed all the atoms, at a fixed lattice. Each cell is a periodic stack of 200 to 350 atoms or so, and a charge's images are corrected for in a model of layered dielectrics. Each charge has the lowest form that a search found near that site with the charge kept at the defect. Where a level lies outside the stack's gap, one of its charges is only metastable, and may lie several eV over a form that gives its carrier to the bands. A layer's band edges are calculated apart, in the same functional on a k-mesh, and lined up by the potential at its inner atoms. They are the bulk material's, and lack a thin layer's confinement, though a monolayer's are those of the lone sheet. A crystal's have r²SCAN's shift from spin–orbit coupling, which nothing else has, and a glass's lie in the tails of its bands. Against 10 measured levels of dangling bonds at Si and SiC under SiO₂, HSE06 was 0.58 eV off on average (28% of the gap). That failed our check, as it did no better between like cases than predicting no change. On Si its +1/0 levels were on average 0.31 eV too low (28%), and its 0/−1 levels 0.13 eV too high (12%). On SiC those of a C adatom over a second-layer C, which may not be the measured centre, were 2.01 eV too high (62%). Against 46 measured levels of main-group defects in bulk crystals, placed in the middle of such stacks' channels, HSE06 gave a value for 43, and was 0.13 eV off on average (7% of the gap). That missed our marks, but beat predicting no change between like cases. Against 24 measured levels of transition metals placed likewise, HSE06 was 0.18 eV off on average (13% of the gap). That passed our check. Against 7 measured valence offsets of heterojunctions, HSE06 was 0.12 eV off on average (23% of their size). That missed our marks, but beat predicting no change between like cases. HSE06's isotropic hyperfine couplings were a median of 22% from 9 measured ones. That missed our marks, but beat predicting no change between like cases."], "members": [{"member": "in charge −1, 1.0 Å into the Si₀.₇₅Ge₀.₂₅ from interface 1, the (001) interface of Si₀.₇₅Ge₀.₂₅ under Si; in charge −2, 2.4 Å into the Si₀.₇₅Ge₀.₂₅ from interface 1, the (001) interface of Si₀.₇₅Ge₀.₂₅ under Si (started beside Si117)", "note": "In HSE06's charge −2 the defect's rebonding has left Ge105 short of a bond, about 5 Å away and 2.2 Å into the Si₀.₇₅Ge₀.₂₅ from interface 1, the (001) interface of Si₀.₇₅Ge₀.₂₅ under Si. A carrier on such an atom counts as staying at the defect, but the place given and the model of the images don't follow it there. ", "HSE06": 1.08, "HISS": 1.46, "TASK": 0.98, "r²SCAN": 0.79}, {"member": "in charge −1, 0.4 Å into the Si from interface 1, the (001) interface of Si₀.₇₅Ge₀.₂₅ under Si; in charge −2, 2.0 Å into the Si from interface 1, the (001) interface of Si₀.₇₅Ge₀.₂₅ under Si (started beside Si125)", "note": "In HSE06's charge −2 the defect's rebonding has left Ge105 short of a bond, about 5 Å away and 1.9 Å into the Si₀.₇₅Ge₀.₂₅ from interface 1, the (001) interface of Si₀.₇₅Ge₀.₂₅ under Si. A carrier on such an atom counts as staying at the defect, but the place given and the model of the images don't follow it there. ", "HSE06": 1.11, "HISS": 1.49, "TASK": 1.05, "r²SCAN": 0.86}], "agreement": {"margin": 0.05, "HISS against HSE06": {"on_each_member's_sign": {"agree": 2, "disagree": 0}, "on_each_pair's_order": {"agree": 0, "disagree": 0, "too_close_to_tell": 1}, "mean_difference": 0.38, "mean_absolute_difference_as_percent_of_the_mean_size": 34.7, "mean_absolute_difference_in_changes_between_members_as_percent_of_their_mean_size": null}, "TASK against HSE06": {"on_each_member's_sign": {"agree": 2, "disagree": 0}, "on_each_pair's_order": {"agree": 0, "disagree": 0, "too_close_to_tell": 1}, "mean_difference": -0.08, "mean_absolute_difference_as_percent_of_the_mean_size": 7.3, "mean_absolute_difference_in_changes_between_members_as_percent_of_their_mean_size": null}, "r²SCAN against HSE06": {"on_each_member's_sign": {"agree": 2, "disagree": 0}, "on_each_pair's_order": {"agree": 0, "disagree": 0, "too_close_to_tell": 1}, "mean_difference": -0.27, "mean_absolute_difference_as_percent_of_the_mean_size": 24.7, "mean_absolute_difference_in_changes_between_members_as_percent_of_their_mean_size": null}}}]}